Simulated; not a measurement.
{"formula": "ZrNiSn", "space_group": "F-43m", "property": "point defect", "of": {"defect": "Zr vacancy"}, "method": {"name": "r²SCAN supercell at one k-point, searched from several starting structures in PBEsol, corrected for its size, and set against HSE06's band edges", "program": "VASP 6.6.1, with our DFT code for the band edges and the permittivity, and pydefect 0.10.1 for the correction"}, "notes": ["The remaining notes are on the crystal's structure and ground state.", "In an intermetallic compound, boride, carbide or silicide of a transition metal, the gap in r²SCAN can be too wide as well as too narrow."], "caution": "Some of these results are doubtful; see the notes after them.", "values": {"host_band_gap_eV": 0.58, "stable_charges": [0, -1, -2], "further_charges_may_be_stable": true, "transition_levels": [{"charges": "0/-1", "above_valence_band_eV": 0.15, "below_conduction_band_eV": 0.43, "kind": "probably a shallow acceptor"}, {"charges": "-1/-2", "above_valence_band_eV": 0.53, "below_conduction_band_eV": 0.05}], "formation_energy_with_fermi_level_at_valence_band_top_eV": {"0": 3.48, "-1": 3.64, "-2": 4.17, "-3": 4.82, "-4": 5.59}, "formation_energy_with_fermi_level_in_mid_gap_eV": 3.35, "growth_for_these_energies": {"favours_the_defect": "most", "chemical_potentials_from_elements_at_0_K_eV": {"Zr": -1.84}, "in_equilibrium_with": ["solid NiSn"]}, "opposite_growth": {"chemical_potentials_from_elements_at_0_K_eV": {"Zr": -0.2}, "in_equilibrium_with": ["solid ZrNi from the Materials Project", "solid Zr₅Sn₃ from the Materials Project"], "adds_to_formation_energy_eV": 1.64}, "unpaired_electrons": {"0": 2, "-1": 3, "-2": 2}}, "structure": {"cell": {"a": 6.114}, "sites": [["Zr", "4a", 0, 0, 0], ["Ni", "4c", 0.25, 0.25, 0.25], ["Sn", "4b", 0.5, 0.5, 0.5]], "relaxed_in": "r²SCAN", "starting_structure": "a calculated one from the Materials Project"}, "ground_state": {"method": "r²SCAN", "program": "our DFT code", "energy_above_hull_meV_per_atom": 0, "magnetic_order": "none"}, "notes_on_the_results": {"notes": ["Charges from +2 to −4 were calculated, in a supercell of 48 atoms whose images lie 10.6 Å apart. There, at one mean-value k-point, away from Γ, VASP relaxed 17 defect structures with PBEsol, and then, with r²SCAN, the best at each charge that the defect held. A relaxation stops, often at its first step in the second functional, once it is predicted to gain under 4 meV more in the first or 8 meV in the second, and that gain is counted. One that runs out of steps may have up to 50 meV left. The size correction (after Kumagai and Oba) uses a static permittivity of 25.", "Aligned by the mean electrostatic potential, HSE06's valence-band top lies 0.13 eV below r²SCAN's, and its conduction-band bottom 0.14 eV below r²SCAN's, whose gap is 0.59 eV with the supercell's settings. These values leave out spin–orbit coupling, which hardly changes the ground state's gap. Unless it is said below, a deep level stays put while those edges move, so its depth changes by that edge's shift.", "At a charge of 0 the hole has a wide orbital made of the band's own states, so that hole's energy is counted from the valence-band top, and moves with it from r²SCAN to HSE06.", "At a charge of 0, with two unpaired electrons and 56% of the atoms' spin on three Ni, its 4 nearest Ni (at first 2.65 Å away) move about 0.05 Å inwards, and its 6 nearest Sn (at first 3.06 Å away) move by under 0.05 Å on average. At a charge of −1, with three unpaired electrons and 56% of the atoms' spin on four Ni, its 4 nearest Ni (at first 2.65 Å away) move by under 0.05 Å on average, and its 6 nearest Sn (at first 3.06 Å away) move about 0.05 Å inwards. At a charge of −2, with two unpaired electrons and 50% of the atoms' spin on three Ni, its 4 nearest Ni (at first 2.65 Å away) move about 0.05 Å outwards, and its 6 nearest Sn (at first 3.06 Å away) move about 0.05 Å inwards.", "The following capture's numbers are only for information, and aren't settled, since a carrier has a wide orbital, which so small a cell confines. At a charge of 0 the defect can capture an electron from the conduction-band bottom, which frees 0.43 eV. The atoms then move, by 1.1 amu^½ Å in mass-weighted distance, and give 0.06 eV to phonons, so the emission peaks at 0.37 eV. Of that relaxation, 0.02 eV is the correction for the cell's size, mostly for the ions' polarisation beyond it. The motion and its forces are only those within the cell. They relax too little within the cell for the phonons' energy to be told from noise, but by a classical estimate the band is 0.13 eV wide at half its height at 300 K. As it came, that energy is 20 meV, for a Huang–Rhys factor of 3.0, which is only for information. The two states' parabolas cross 0.57 eV up, which is the classical barrier to capture without light. Any error in HSE06's gap passes into these energies.", "This method has missed carriers that trap themselves on low-spin Co in its oxides, so it may miss one on Ni here, and a level near a band edge may in truth be deeper. That near the conduction-band bottom, and at so high a charge, (−1/−2) may not lie in the gap at all, given the error of the correction for the cell's size.", "These further numbers aren't settled. A state at a charge of +1 isn't counted, since a carrier is too loosely held for this method to be trusted on its energy. If it is counted, then by r²SCAN's own states, at +2, +1, 0, −1, −2, −3 and −4, (+1/0) lies 0.04 eV above the valence-band top. A carrier in a wide orbital is counted from its band edge there, and moves with it from r²SCAN to HSE06. The energy of so spread a hole depends on the cell. At its one k-point, the perfect crystal's highest filled level lies 0.23 eV below the valence-band top.", "With the Fermi level at the valence-band top, the formation energy is 3.71 eV at a charge of +2. By these runs that charge is never stable, and in a larger cell the defect may not keep it.", "The level (0/−1) is probably shallow, since nearly all of its depth is the correction for the cell's size. The size correction reaches 2.6 eV, so the energy at a charge of −3 and −4 is less sure. Each charge's spin was chosen at a k-point that splits degenerate levels, and in PBEsol unless another came close there, so a higher one may be the true one.", "The remaining notes are on the crystal's structure and ground state.", "Learned potentials relaxed some other structures of this formula and put them higher, and DFT didn't calculate them, so one may still be lower."], "on_the_method": {"known_error": "This sort of defect wasn't checked systematically, but donors' levels deeper than 0.1 eV were 0.4 eV from measured ones on average, and anion vacancies' 0.6 eV; formation energies were 0.5 eV off for Schottky and Frenkel pairs, nearly all in halides, and a like calculation of neutral oxygen vacancies was 0.8 eV off."}}, "run_times": {"this_property": ["Our DFT code, r²SCAN single point (3 atoms, 6×6×6 k-mesh): 6 s on 4 vCPUs (Intel Xeon Platinum 8259CL).", "Our DFT code, HSE06 single point with band energies (3 atoms, 7×7×7 k-mesh, bands at 2 k-points): 11 s on 16 vCPUs (AMD EPYC).", "Our DFT code, r²SCAN single point with band energies (3 atoms, 7×7×7 k-mesh, bands at 4 k-points): 3 s on 4 vCPUs (AMD EPYC 9R45).", "Our DFT code, r²SCAN DFPT Γ-point phonons, permittivity and Born charges with their ground state (3 atoms, 7×7×7 k-mesh, further k-points of its own for the field's response): 17 s on 4 vCPUs (Intel Xeon Platinum 8488C).", "pydefect, finite-size charge corrections, 22 runs: 2 to 4 s each on 4 vCPUs, summing to 49 s.", "Its runs, timed or not, include those on the perfect crystal, and any on an element, but not those behind its hull of competing phases."]}}